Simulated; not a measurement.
{"formula": "BaI2·2H2O", "space_group": "C2/c", "property": "electric field gradients and quadrupole couplings", "method": {"name": "r²SCAN", "program": "dft", "known_error": "In our tests on 74 crystals, 83 quadrupole couplings of various elements lay typically 10% from the measured ones, and within 25% four times in five, though small ones can be far off."}, "notes": ["The gradients are for atoms at rest. Vzz is the tensor's principal value of largest size. A coupling is the size of eQVzz/h, for the isotope's tabulated quadrupole moment Q (Stone, IAEA, INDC(NDS)-0833, 2021). A site's number counts its element's sites in the structure's order.", "Spin–orbit coupling is left out, which can move the gradients at and beside I. In our tests it moved some heavy elements' by next to nothing, and Bi's in Bi₂Se₃ by over half.", "Our tests had no ²H. Where water or a CH₃, NH₃ or NH₄ group turns, a measured coupling is an average, and can be far smaller.", "The remaining notes are on the crystal's structure and ground state.", "The gap in r²SCAN is typically 20 to 30% too narrow, by our tests.", "With spin–orbit coupling a gap in r²SCAN is usually too narrow, so it needn't be nearer the real one than the gap without."], "caution": "Some of these results are doubtful; see the notes after them.", "structure": {"cell": {"a": 11.163, "b": 7.622, "c": 8.667, "beta": 112.94}, "sites": [["Ba", "4e", 0, 0.0969, 0.25], ["O", "8f", 0.0061, 0.2178, 0.9424], ["H", "8f", 0.0684, 0.2913, 0.6219], ["H", "8f", 0.0811, 0.2908, 0.9543], ["I", "8f", 0.2107, 0.4804, 0.3494]], "relaxed_in": "r²SCAN", "starting_structure": "a calculated one from the Materials Project"}, "values": {"sites": {"Ba": {"Vzz_1e21_V_per_m2": 8.8, "asymmetry": 0.74, "isotope": "137Ba", "quadrupole_coupling_size_MHz": 50.2, "highest_NQR_line_MHz": 27.3}, "O": {"Vzz_1e21_V_per_m2": -13.7, "asymmetry": 0.8, "isotope": "17O", "quadrupole_coupling_size_MHz": 8.47, "highest_NQR_line_MHz": 2.31}, "H1": {"Vzz_1e21_V_per_m2": 3.75, "asymmetry": 0.11, "isotope": "2H", "quadrupole_coupling_size_MHz": 0.259, "highest_NQR_line_MHz": 0.201}, "H2": {"Vzz_1e21_V_per_m2": 3.75, "asymmetry": 0.11, "isotope": "2H", "quadrupole_coupling_size_MHz": 0.259, "highest_NQR_line_MHz": 0.202}, "I": {"Vzz_1e21_V_per_m2": -3.02, "asymmetry": 0.75, "Vzz_axis": "at 41° to the line to its nearest atom, an H", "isotope": "127I", "quadrupole_coupling_size_MHz": 50.3, "highest_NQR_line_MHz": 13.9}}}, "ground_state": {"method": "r²SCAN", "program": "dft", "energy_above_hull_meV_per_atom": 0, "magnetic_order": "none"}, "notes_on_the_results": {"notes": ["By Löwdin's projections, I's p orbital along the axis of Vzz holds 1.86 electrons, and the two across it 1.82 each on average. These counts move charge from anions to cations, so they compare only between sites with like neighbours, and to about 0.03 electron. In our tests an imbalance of under 0.2 electron followed the gradient poorly.", "Where the asymmetry is near 1, Vzz's sign and axis say little."]}, "run_times": {"this_property": ["r²SCAN single point with electric field gradients (18 atoms, 147 k-points): 8 s on 16 vCPUs (AMD EPYC).", "r²SCAN single point (18 atoms, 147 k-points): 10 s on 16 vCPUs (AMD EPYC).", "Together these used 4.8 vCPU-minutes."]}}